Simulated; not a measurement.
{"formula": "Rb7RhO6", "space_group": "Ibam", "property": "relaxed structure and formation energy", "method": {"name": "r²SCAN", "program": "dft", "known_error": "On oxides and halides in our tests, it missed measured formation enthalpies by 0.07 eV per atom and volumes by 1% on average. Its competing phases and elements may have used any of our builds. Put on one zero, their energies agreed within 0.13 meV per atom in nine of ten, but about one magnetic run in fifty ended in another state."}, "notes": ["DFT took every step of the relaxation. No distortion of lower symmetry was looked for, except any that an order of spins or orbitals brings, so the crystal may be unstable against one.", "The hull is built from a list of measured and predicted phases of these elements, in the same method. Most of those were relaxed by a learned potential and then loosely by DFT, which in a few left the potential's cell as it was.", "In our tests the cohesive energies of 22 transition metals missed by 0.4 eV per atom on average, and a compound carries its elements' errors in proportion.", "The states at the Fermi level are averaged over about 0.1 eV.", "A label such as Rb1 counts that element's sites, in the structure's order.", "The formation energy is relative to bcc Rb, fcc Rh and O₂ molecules.", "Our list of phases has no other structure of this formula, so none was compared.", "Without a U, r²SCAN can turn an insulating oxide or halide with moments into a metal.", "The calculation leaves out spin–orbit coupling, which is strong on Rh, and can change or remove the moments, and with them the order and any gap.", "r²SCAN can give a metal moments that are too large, or that the real one lacks, and can choose the wrong order."], "caution": "Some of these results are doubtful; see the notes after them.", "structure": {"cell": {"a": 7.244, "b": 13.089, "c": 13.595}, "sites": [["Rb", "4a", 0, 0, 0.25], ["Rb", "8j", 0.2337, 0.0365, 0], ["Rb", "16k", 0.1382, 0.2715, 0.1282], ["Rh", "4b", 0.5, 0, 0.25], ["O", "8j", 0.0874, 0.846, 0], ["O", "16k", 0.1698, 0.4005, 0.294]], "relaxed_in": "r²SCAN", "before_relaxation": {"source": "a calculated one from the Alexandria database", "space_group": "Ibam", "cell": {"a": 7.311, "b": 13.283, "c": 14.017}, "sites": [["Rb", "4a", 0, 0, 0.25], ["Rb", "8j", 0.2323, 0.0367, 0], ["Rb", "16k", 0.1436, 0.2736, 0.126], ["Rh", "4b", 0.5, 0, 0.25], ["O", "8j", 0.0843, 0.8444, 0], ["O", "16k", 0.1672, 0.4007, 0.2964]]}}, "values": {"formation_energy_eV_per_atom": -1.156, "energy_above_hull_meV_per_atom": 48, "cohesive_energy_eV_per_atom": 3.14, "band_gap_eV": 0.0, "states_at_fermi_level_per_eV_per_atom": 0.6, "unenhanced_sommerfeld_coefficient_mJ_per_K2_per_mol_of_atoms": 1.41, "density_g_per_cm3": 4.11, "volume_Å3_per_atom": 23.02, "magnetic_order": "antiferromagnetic", "kind_of_order_is_decided_in_this_method": false, "net_moment_μB_per_formula_unit": 0.0, "dimensions_of_bonding": 3, "is_polar": false, "nearest_neighbours_Å": {"Rh–O": 1.89, "Rb–O": 2.71}, "neighbours": {"Rb1": "4 O at 2.79 Å [RbO₄, with angles of 62, 124 and 155°]", "Rb2": "4 O (1 at 2.71, 1 at 2.79 and 2 at 3.00 Å) [RbO₄, with angles of 92, 100, 110 and 138°]", "Rb3": "5 O at 2.82 to 2.99 Å", "Rh": "4 O at 1.89 Å [RhO₄, with angles of 93, 99 and 143°]", "O1": "6 Rb at 2.71 to 2.84 Å", "O2": "1 Rh at 1.89 Å and 5 Rb at 2.79 to 3.00 Å"}, "shortest_distances_of_other_pairs_Å": {"Rb–Rb": 3.48, "Rb–Rh": 3.56}, "lowest_mixture_of_other_formulas": [{"formula": "Rb4RhO4", "space_group": "I4/m", "share_of_atoms": 0.643, "formation_energy_eV_per_atom": -1.27, "structure_is_from": "Alexandria"}, {"formula": "Rb2O", "space_group": "Fm-3m", "share_of_atoms": 0.214, "formation_energy_eV_per_atom": -1.059, "structure_is_from": "the Materials Project"}, {"formula": "Rb2O2", "space_group": "Immm", "share_of_atoms": 0.143, "formation_energy_eV_per_atom": -1.125, "structure_is_from": "the Materials Project"}], "energy_above_that_mixture_meV_per_atom": 48}, "notes_on_the_results": {"notes": ["Started from a learned potential's guess instead, DFT ends with 16 of the 28 atoms over 0.15 Å from the places that are given, by up to 0.36 Å for O, in a cell that is strained by up to 7%, and with other spins. That is 26 meV lower for all 28 atoms together, though on another k-mesh.", "The magnetic order is undecided, since the orders that were compared may have ended in different structures or states.", "Against the structure on which the magnetic orders were first compared, the lowest one's relaxation shifts atoms by up to 0.04 Å.", "Any gap is under 0.05 eV. Its Fermi level lies about 0.1 eV below a gap of about 0.7 eV, with 4 holes between them for every 56 atoms."]}, "run_times": {"relaxation_and_ground_state": ["The learned potential PET-MAD, first guess at the structure, which DFT may not use (28 atoms): 17 s on 4 vCPUs (AMD EPYC).", "r²SCAN single point, 18 runs: from 10 s (28 atoms, 96 k-points) to 2.7 min (56 atoms, 72 k-points, spin-polarised) on 16 vCPUs, summing to 14 min.", "r²SCAN relaxation, 7 runs: from 15 s (28 atoms, 24 k-points, spin-polarised, 6 steps) to 8.2 min (56 atoms, 72 k-points, spin-polarised, 4 steps) on 16 vCPUs, summing to 13 min.", "r²SCAN single point with band energies (56 atoms, 72 k-points, bands at 67 k-points, spin-polarised): 5.2 min on 16 vCPUs (Intel Xeon).", "Together these used 8.9 vCPU-hours."]}}